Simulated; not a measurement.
{"formula": "Ba2In5P5", "space_group": "Pnma", "property": "point defect", "of": {"defect": "As on P's site", "site": ["P", "4c", 0.084, 0.25, 0.4412]}, "method": {"name": "HSE06 supercell at one k-point, with the atoms held where r²SCAN+rVV10 left them after a search in PBEsol, and corrected for its size", "program": "VASP 6.6.1, with our DFT code for the band gap and the permittivities, and pydefect 0.10.1 for the correction"}, "notes": ["VASP then ran HSE06 on one of the defect's structures and on the perfect cell, with the atoms held. Those are the states that were stable in r²SCAN or might become so, and the hybrid hasn't tested any other charge. The valence-band top is the perfect cell's highest level, moved by r²SCAN's step from its k-point to the true top, and the gap of 0.9 eV is HSE06's by our DFT code.", "An electron that might trap itself beside it wasn't sought. Only the nearest neighbours are listed, so longer bonds may be left out."], "caution": "The crystal's structure or ground state is in some doubt; see the notes after the results.", "structure": {"cell": {"a": 17.316, "b": 4.17, "c": 17.519}, "sites": [["Ba", "4c", 0.0196, 0.25, 0.1216], ["Ba", "4c", 0.0415, 0.25, 0.63], ["In", "4c", 0.1576, 0.25, 0.3102], ["In", "4c", 0.1717, 0.25, 0.9412], ["In", "4c", 0.2897, 0.25, 0.6258], ["In", "4c", 0.3134, 0.25, 0.2767], ["In", "4c", 0.3298, 0.25, 0.9725], ["P", "4c", 0.084, 0.25, 0.4412], ["P", "4c", 0.1046, 0.25, 0.8088], ["P", "4c", 0.3025, 0.25, 0.1249], ["P", "4c", 0.3849, 0.25, 0.5116], ["P", "4c", 0.3917, 0.25, 0.7353]], "relaxed_in": "r²SCAN+rVV10", "starting_structure": "a measured one from the Crystallography Open Database"}, "values": {"host_band_gap_eV": 0.86, "stable_charges": [0], "transition_levels": []}, "ground_state": {"method": "r²SCAN+rVV10", "program": "our DFT code", "energy_above_hull_meV_per_atom": 0, "magnetic_order": "none"}, "notes_on_the_results": {"notes": ["Charges from +2 to −2 were calculated, in a supercell of 144 atoms whose images lie 12.5 Å apart. There, at one mean-value k-point, away from Γ, VASP relaxed 16 defect structures with PBEsol, and then, with r²SCAN+rVV10, the best at each charge that the defect held. A relaxation stops, often at its first step in the second functional, once it is predicted to gain under 4 meV more in the first or 8 meV in the second, and that gain is counted. One that runs out of steps may have up to 50 meV left. The size correction (after Kumagai and Oba) uses a static permittivity of 18 to 22 by axis. Of three sites it is on the one that is lowest at a charge of 0, by 0.01 and 0.04 eV in PBEsol. Its other charges were started only there, and on another site its levels may differ. Of the five sites that P has, only three were calculated.", "The defect is neutral at every Fermi level, with no level found in the gap. No positive state was found to be stable in the gap. No negative state was found to be stable in the gap.", "Counting from the valence-band top, the study from r²SCAN+rVV10's energies, in the same gap, has no level in the gap.", "At a charge of 0, it has 3 In at 2.68 Å, where P had 3 In at 2.62 Å.", "The remaining notes are on the crystal's structure and ground state.", "At its size, the gap in r²SCAN+rVV10 is typically 20 to 40% too narrow, by our tests, and can be under half the real one."], "on_the_method": {"known_error": "This sort of defect wasn't checked systematically, but donors' levels deeper than 0.1 eV were 0.3 eV from measured ones on average, and anion vacancies' 0.5 eV."}}, "run_times": {"this_property": ["Our DFT code, r²SCAN single point (48 atoms, 8 k-points): 37 s on 4 vCPUs (AMD EPYC).", "Our DFT code, r²SCAN single point (48 atoms, 40 k-points): 25 s on 16 vCPUs (AMD EPYC).", "Our DFT code, r²SCAN single point with band energies, 2 runs (48 atoms, 24 k-points): 30 s (bands at 5 k-points) and 77 s (bands at 68 k-points) on 16 vCPUs (AMD EPYC).", "Our DFT code, HSE06 single point with band energies (48 atoms, 5 k-points, bands at 1 k-point): 4.8 min on 32 vCPUs (AMD EPYC).", "Our DFT code, r²SCAN single point with band energies (48 atoms, 24 k-points, bands at 4 k-points): 43 s on 4 vCPUs (Intel Xeon 6975P-C).", "Our DFT code, r²SCAN DFPT Γ-point phonons, permittivity and Born charges with their ground state (48 atoms, 40 k-points, further k-points of its own for the field's response): 27 min on 16 vCPUs (AMD EPYC).", "pydefect, finite-size charge corrections, 12 runs: 2 to 6 s each on 4 vCPUs, summing to 38 s.", "Its runs, timed or not, include those on the perfect crystal, and the semilocal search for the defect's structures."]}}